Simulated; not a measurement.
{"subject": "Segregation of Cu in place of Al to the coincidence interface of RhAl(110) with O-terminated α-quartz SiO2(0001)", "series": ["Guests in place of Al at the coincidence interface of RhAl(110) with O-terminated α-quartz SiO2(0001), in which the guest changes", "Cu in place of Al at the interfaces of RhAl (CsCl type), in which the other material or the faces that meet changes"], "method": "Plane-wave PAW r²SCAN, at a cutoff of 540 eV, with no spin–orbit coupling, zero-point energy or entropy. The periodic cell has 224 sites and one guest for every 1.25 nm² of the interface, 8.4 Å from its images. Its size is fixed, and its second interface, whose atoms are held, is 12.4 Å away across the RhAl. The learned potential PET-MAD proposed forms at the interface from 87 starts. r²SCAN relaxed 8 of those forms, mostly the likeliest to be lowest. The perfect crystal, in a cell of 128 sites, was searched likewise. Throughout, the perfect crystal included, the guest replaces one Al atom. It may prefer another sort of site, which isn't compared here. A guest beside a vacancy wasn't tried, and a large one may lie lower there. Nor was it tried on the sites of the SiO2 or inside that, where it may lie lower. Relaxations ran to 0.015 eV/Å, looser than the program's default, on 3 k-points with a Gaussian smearing of 0.25 eV. Each energy is a single point on 21 k-points, at a smearing of 0.15 eV, with a search for lower electronic states, extrapolated to no smearing. In those the program solves a few k-points and interpolates to the rest, which isn't its default, and the search's trials take a coarser mesh. The other cells' meshes are about as dense. The other methods are such single points on r²SCAN's lowest structures, scaled to their own volume of RhAl: PBEsol (510 eV, lengths × 0.9977) and RPBE (510 eV, lengths × 1.0142). Neighbours are an element's atoms up to 1.25 times as far as its nearest. A segregation energy is a form's energy less that of the guest's lowest form in the perfect crystal, so a negative one means that the interface binds it. Whether the guest would dissolve or precipitate isn't tested.", "known_errors": "In our tests on 6 cases at interfaces, twice the area moved the lowest segregation energy by 0.04 eV on average (8% of the mean size, and at most 0.11 eV), and the change in the work of separation by 0.07 eV on average (8% of the mean size, and at most 0.18 eV). Harder searches on other potentials found a form over 0.05 eV lower, in the bulk or at the interface, in none of 20 random cases, and on the faces in 4 of 20. None of those tests had a compound wire or SiO2. ", "lab_check": "Too few measurements could be compared to pass or fail our segregation energies at interfaces. Against the only one, a loosely measured enthalpy at Al's interface with Al₂O₃, r²SCAN bound the guest too weakly, by 57% of the measured size.", "clean_interface": {"method": "r²SCAN", "surface_cells_of_wire_and_partner": [10, 6], "angle_between_their_shortest_lattice_vectors_deg": 0.0, "wire_strain_percent": 0, "partner_principal_strains_percent": [0.9, -1.1], "wire_thickness_A": 12.4, "partner_thickness_A": 11.0, "wire_atoms_in_a_full_layer": 20, "wire_atoms_added_at_the_interface": 2, "wires_outer_layers": [{"atoms": 2, "spacing_from_the_partners_first_layer_A": 0.04}, {"atoms": 20, "spacing_from_the_partners_first_layer_A": 2.06}], "pairs_across_the_interface": {"Al-O": {"shortest_A": 1.72, "within_2.24_A": {"pairs_per_nm2": 12.8, "mean_A": 1.83}}, "Al-Si": {"shortest_A": 2.69, "within_2.78_A": {"pairs_per_nm2": 0.8, "mean_A": 2.69}}, "Rh-O": {"shortest_A": 2.26, "within_2.5_A": {"pairs_per_nm2": 2.4, "mean_A": 2.31}}, "Rh-Si": {"shortest_A": 3.27}}, "work_of_separation_J_m2": 5.13, "parted_face": "The faces keep the interface's own arrangement or number of atoms, so they aren't both perfect.", "work_of_adhesion_against_a_perfect_face_J_m2": 4.9, "work_of_parting_one_layer_within_the_wire_J_m2": 3.95, "bonds_that_the_partners_bare_face_formed_A": {"O-O": [1.37, 1.61, 1.61, 1.61, 1.62]}, "partner": "Every layer of it has distorted, by 0.22 to 1.19 Å.", "found_by": "learned potentials' searches over translations and the number of the wire's formula units, with the lowest forms relaxed in r²SCAN. The orientation and termination were chosen, and the interface was kept sharp.", "antisites": "The clean interface already has Rh on a site of the crystal's Al (1.0 Å from the plane). Sites here are named by their atoms in the clean cell. So a guest or vacancy in such an atom's place is really on the other sublattice, and its binding includes that antisite's removal, while the other element in its place restores the crystal's order."}, "in_the_perfect_crystal": [{"form": "in place of Al", "r²SCAN": {"site_without_the_guest": {"neighbours": "8 Rh at a mean 2.58 Å and 6 Al at a mean 2.98 Å", "Voronoi_volume_A3": 13.2}, "guest_to_neighbours_A": {"Rh": [2.61, 2.61, 2.61, 2.61, 2.61, 2.61, 2.61, 2.61], "Al": [2.94, 2.94, 2.94, 2.94, 2.94, 2.94]}, "guest_Voronoi_volume_A3": 13.4, "largest_move_of_the_host_A": 0.04, "guest_Bader_charge_e": 0.14, "guest_Hirshfeld_moment_muB": 0.0}, "PBEsol": {"guest_Hirshfeld_moment_muB": 0.0}, "RPBE": {"guest_Hirshfeld_moment_muB": 0.0}}], "at_the_interface": [{"form": "in place of Al, 3.3 Å from the plane", "such_places_per_nm2": 0.8, "r²SCAN": {"site_without_the_guest": {"neighbours": "8 Rh at a mean 2.55 Å and 6 Al at a mean 3.02 Å", "Voronoi_volume_A3": 13.1}, "guest_to_neighbours_A": {"Rh": [2.49, 2.56, 2.56, 2.56, 2.57, 2.6, 2.61, 2.62], "Al": [2.87, 2.88, 2.89, 3.05, 3.07, 3.23]}, "guest_Voronoi_volume_A3": 13.1, "largest_move_of_the_host_A": 0.05, "guest_Bader_charge_e": 0.15, "guest_Hirshfeld_moment_muB": 0.0, "segregation_energy_eV": 0.76}, "PBEsol": {"guest_Hirshfeld_moment_muB": 0.0}, "RPBE": {"guest_Hirshfeld_moment_muB": 0.0}}, {"form": "in place of Al, 3.3 Å from the plane", "such_places_per_nm2": 0.8, "r²SCAN": {"site_without_the_guest": {"neighbours": "8 Rh at a mean 2.55 Å and 5 Al at a mean 3.00 Å", "Voronoi_volume_A3": 12.9}, "guest_to_neighbours_A": {"Rh": [2.48, 2.5, 2.57, 2.58, 2.6, 2.6, 2.62, 2.64, 3.05], "Al": [2.83, 2.88, 2.95, 2.97, 3.2]}, "guest_Voronoi_volume_A3": 13.1, "largest_move_of_the_host_A": 0.06, "guest_Bader_charge_e": 0.17, "guest_Hirshfeld_moment_muB": 0.0, "segregation_energy_eV": 0.89}}, {"form": "in place of Al, 3.3 Å from the plane", "such_places_per_nm2": 0.8, "r²SCAN": {"site_without_the_guest": {"neighbours": "8 Rh at a mean 2.55 Å and 6 Al at a mean 3.03 Å", "Voronoi_volume_A3": 13.0}, "guest_to_neighbours_A": {"Rh": [2.49, 2.53, 2.58, 2.58, 2.59, 2.6, 2.6, 2.61], "Al": [2.87, 2.87, 2.96, 2.97, 3.1, 3.24]}, "guest_Voronoi_volume_A3": 13.2, "largest_move_of_the_host_A": 0.07, "guest_Bader_charge_e": 0.16, "guest_Hirshfeld_moment_muB": 0.0, "segregation_energy_eV": 0.92}}, {"form": "in place of Al, 3.2 Å from the plane", "such_places_per_nm2": 0.8, "r²SCAN": {"site_without_the_guest": {"neighbours": "8 Rh at a mean 2.57 Å and 6 Al at a mean 3.00 Å", "Voronoi_volume_A3": 13.1}, "guest_to_neighbours_A": {"Rh": [2.49, 2.56, 2.57, 2.58, 2.6, 2.6, 2.62, 2.63], "Al": [2.84, 2.93, 2.93, 2.93, 3.01, 3.19]}, "guest_Voronoi_volume_A3": 13.2, "largest_move_of_the_host_A": 0.04, "guest_Bader_charge_e": 0.17, "guest_Hirshfeld_moment_muB": 0.0, "segregation_energy_eV": 0.94}}, {"form": "in place of Al, 3.3 Å from the plane", "such_places_per_nm2": 0.8, "r²SCAN": {"site_without_the_guest": {"neighbours": "8 Rh at a mean 2.55 Å and 6 Al at a mean 3.04 Å", "Voronoi_volume_A3": 13.0}, "guest_to_neighbours_A": {"Rh": [2.47, 2.52, 2.56, 2.59, 2.59, 2.6, 2.6, 2.63], "Al": [2.88, 2.88, 2.95, 2.97, 3.12, 3.25]}, "guest_Voronoi_volume_A3": 13.2, "largest_move_of_the_host_A": 0.04, "guest_Bader_charge_e": 0.17, "guest_Hirshfeld_moment_muB": 0.0, "segregation_energy_eV": 0.95}}, {"form": "in place of Al, 3.3 Å from the plane", "such_places_per_nm2": 0.8, "r²SCAN": {"site_without_the_guest": {"neighbours": "8 Rh at a mean 2.55 Å and 6 Al at a mean 3.01 Å", "Voronoi_volume_A3": 12.9}, "guest_to_neighbours_A": {"Rh": [2.49, 2.52, 2.58, 2.58, 2.59, 2.59, 2.6, 2.61], "Al": [2.86, 2.87, 2.94, 3.0, 3.12, 3.12]}, "guest_Voronoi_volume_A3": 13.1, "largest_move_of_the_host_A": 0.05, "guest_Bader_charge_e": 0.17, "guest_Hirshfeld_moment_muB": 0.0, "segregation_energy_eV": 0.98}}, {"form": "in place of Al, 0.9 Å from the plane (the roomiest site)", "such_places_per_nm2": 0.8, "r²SCAN": {"site_without_the_guest": {"neighbours": "1 O at a mean 1.80 Å", "Voronoi_volume_A3": 14.4}, "guest_to_neighbours_A": {"O": [1.97], "Rh": [2.54, 2.56, 2.66, 2.69, 2.7, 2.79]}, "guest_Voronoi_volume_A3": 15.4, "largest_move_of_the_host_A": 0.21, "guest_Bader_charge_e": 0.34, "guest_Hirshfeld_moment_muB": 0.0, "segregation_energy_eV": 1.28}}, {"form": "in place of Al, 0.9 Å from the plane, towards the SiO2 (the tightest site)", "such_places_per_nm2": 0.8, "r²SCAN": {"site_without_the_guest": {"neighbours": "4 O at a mean 1.86 Å", "Voronoi_volume_A3": 9.3}, "guest_to_neighbours_A": {"O": [1.93, 1.95, 2.01, 2.16], "Rh": [2.59, 2.7]}, "guest_Voronoi_volume_A3": 11.0, "largest_move_of_the_host_A": 0.65, "guest_Bader_charge_e": 0.87, "guest_Hirshfeld_moment_muB": 0.3, "segregation_energy_eV": 3.15}}], "lowest_form": {"segregation_energy_eV": {"r²SCAN": 0.76, "PBEsol": 0.72, "RPBE": 0.71}, "agreement": "The methods agree on the sign. In r²SCAN, PBEsol and RPBE the guest prefers the bulk. They span 0.05 eV, or 7% of the largest."}, "cohesion": {"method": "The cell is parted between its two materials by 13 Å of vacuum, with a dipole correction, and relaxed. The change in the work of separation is the guest's energy on the faces less that in its lowest form at the interface (Rice and Wang's measure), so a positive one strengthens it and a negative one embrittles it. This is ideal brittle parting, with no plasticity, and it matters only as far as the guest gathers there. r²SCAN relaxed 4 of the potential's forms on the faces. The two materials stay joined at the cell's second interface.", "lab_check": "This sort missed its lab check, of the sign of a guest's effect on adhesion. With the guest in the lowest form that counted on either face, r²SCAN (in some cases r²SCAN+rVV10) had the right sign in 12 of 13 cases where it lowers a measured adhesion, and in 6 of 11 where it raises one (3 of 11 before we found values on oxides' faces unsound, and stopped counting them). With the guest kept on the wire's face those were 9 of 13 and 9 of 11. Most of the measurements are loose, and a bare face can be far more reactive than a real one.", "doubts": ["The bare oxygen-rich face is far more reactive than a real one, and the lowest way of pairing its oxygens wasn't searched for.", "Some of these results are doubtful; see the notes after them."], "with_the_guest_on_the_face_of_the_wire": {"form": "in place of Al, in the outermost plane of the face of RhAl", "r²SCAN": {"site_without_the_guest": {"neighbours": "2 Rh at a mean 2.37 Å and 2 Al at a mean 2.83 Å"}, "guest_to_neighbours_A": {"Rh": [2.47, 2.48], "Al": [2.57, 2.91]}, "largest_move_of_the_host_A": 0.13, "guest_Bader_charge_e": -0.11, "guest_Hirshfeld_moment_muB": 0.0, "change_in_work_function_eV": 0.02, "segregation_energy_eV": -0.42}, "PBEsol": {"guest_Hirshfeld_moment_muB": 0.0}, "RPBE": {"guest_Hirshfeld_moment_muB": 0.0}, "change_in_work_of_separation_eV_per_guest": {"r²SCAN": -1.18, "PBEsol": -1.09, "RPBE": -1.36}, "at_this_coverage": {"r²SCAN": {"J_m2": -0.15, "percent_of_the_clean_work": -2.9}}, "agreement": "The methods agree on the sign. In r²SCAN, PBEsol and RPBE it lowers the work of this parting, which may not be the easiest. They span 0.27 eV, or 20% of the largest."}, "with_the_guest_on_the_face_of_the_other_material": "No value is given. That parting may be the easier one.", "notes_on_the_results": {"doubts": ["In r²SCAN, PBEsol and RPBE, on the faces, the cell without the guest is magnetic, and the guest can change its moments.", "The clean RhAl parts more easily within itself, so this isn't where the joint would break, and its own atoms may also gain by staying on the other face.", "So its faces are metastable, and the value of a guest that disturbs them is unsure by up to about 2.0 eV."]}}, "structure": {"about": "The lowest form at the interface, relaxed in r²SCAN, in Å, from the guest outwards. The interface is normal to z.", "cell": [[0.0, 8.425, 0.0], [-14.893, 0.0, 0.0], [0.569, 0.2, 23.412]], "atoms": "Cu 0.00 0.00 0.00; Rh 1.54 -0.12 1.95; Rh -1.45 -2.10 0.09; Rh -1.48 0.01 -2.09; Rh -1.37 0.01 2.17; Rh -1.45 2.12 0.07; Rh 1.54 0.00 -2.10; Rh 1.55 2.10 -0.01; Rh 1.54 -2.12 0.02; Al -2.87 0.02 0.12; Al 0.04 -2.08 -2.00; Al 0.02 2.08 -2.01; Al 3.05 0.01 0.03; Al 0.20 2.05 2.27; Al 0.04 -2.09 2.46; Al -2.92 -2.09 -2.00; Al -2.92 2.11 -2.00; Al 0.05 0.00 -4.18; Al 3.01 -2.11 -2.02; Al 3.02 2.10 -2.04; Al 0.03 -4.21 0.04; Al -2.95 -2.01 2.26; Rh 2.95 2.08 2.25; Al -2.87 2.09 2.52; Al 2.99 -2.18 2.41; O -1.18 0.01 4.41; O 0.22 2.24 4.13; Rh -1.44 4.14 2.04; Rh -1.44 -2.10 -4.13; Al 2.53 -0.13 4.15; Rh 1.52 -4.17 1.98; Rh -4.42 0.01 -2.04; Rh -1.45 2.12 -4.15; Rh -4.42 -2.08 0.05; Rh -4.42 2.11 0.06; Rh -1.44 -4.20 -2.07; Rh -4.47 -0.04 2.00; Rh 1.53 2.12 -4.15; Rh 1.53 -2.12 -4.16; Rh 1.52 -4.21 -2.10; Rh 4.49 -0.14 2.08; O -0.28 -2.51 4.28; Rh 4.53 0.00 -2.07; Rh 4.52 -2.10 0.03; Rh 4.54 2.09 0.02; Al -2.94 0.00 -4.17; Al -2.93 -4.20 0.04; Al 3.01 -0.01 -4.17; Al 3.02 4.19 -0.02; Si -0.21 1.01 5.12; O 2.88 -1.94 4.29; O -2.77 -2.94 3.78; O 1.30 0.22 5.57; O -3.27 2.28 4.24; Al 0.29 4.07 4.25; Al -5.92 0.01 0.04; Al 0.04 -4.22 -4.20; Si -1.75 -2.77 5.01; Al 5.99 0.00 0.07; O 4.08 0.43 4.63; Rh -4.40 4.18 2.00; Rh -4.42 -2.11 -4.12; Rh 4.43 -4.19 1.94; Rh -1.45 0.01 -6.24; Rh -4.42 2.13 -4.12; Rh 1.52 0.01 -6.23; Rh -4.42 -4.20 -2.05; Rh 4.50 -2.12 -4.12; Rh 4.51 2.10 -4.14; Rh 4.51 -4.21 -2.09; Al -5.90 2.11 -2.00; Al -5.90 -2.10 -2.00; Al 0.04 -2.12 -6.24; Al -2.92 -4.21 -4.17; Al 0.05 2.11 -6.31; Al 5.90 2.07 2.32; Al 6.00 -2.11 -2.01; Al -5.87 -2.12 2.36; Al 6.01 2.10 -2.02; Al 3.02 -4.22 -4.21; Al -5.94 2.16 2.29; O -3.86 0.05 5.52; O -0.63 1.77 6.50; O -5.53 1.15 3.72; Si -4.45 1.43 4.92; Al 6.00 -2.14 2.36; Si 2.67 -3.00 5.53; O 1.76 4.20 5.12; O -2.48 -2.08 6.26; O -1.15 4.16 5.59; Al -5.89 0.00 -4.14; Al -2.94 -2.10 -6.26; Al -2.97 2.10 -6.26; Si 1.52 -0.61 7.06; Al -5.90 -4.20 0.09; Al 3.02 2.08 -6.25; O 1.97 -2.10 6.68; Al 3.01 -2.11 -6.28; Al 6.00 -0.01 -4.18; Al 5.99 -4.21 0.03; O 5.81 2.32 4.04; Si 5.24 1.40 5.21; O -6.06 -1.93 4.10; Rh -4.42 0.00 -6.21; Si -3.41 -0.83 6.79; Rh 4.50 -0.04 -6.21; Rh -1.45 -4.21 -6.24; Rh -7.40 0.00 -2.06; Rh -7.39 2.12 0.04; Rh -7.40 -2.12 0.06; Rh 7.46 -0.04 1.99; Rh 1.54 -4.24 -6.29; O 0.09 -0.63 7.74; Si -1.05 3.25 6.98; O 4.07 -3.58 6.08; O 6.57 -3.10 3.78; O 4.57 2.24 6.42; O -2.48 -0.05 7.85; O -5.24 2.13 6.16; Al -5.92 -4.21 -4.17; O 2.67 0.08 7.94; Al 0.01 0.09 -8.38; Al 6.00 -4.22 -4.18; Rh -1.44 -2.19 -8.17; Rh -1.52 2.07 -8.21; Rh 1.53 -2.16 -8.20; Rh 1.64 1.97 -8.27; O -2.50 3.24 7.63; O 6.45 0.51 5.83; Rh -7.40 2.10 -4.11; Rh -7.40 -2.11 -4.11; Rh -4.41 -4.21 -6.24; Rh 7.43 4.12 2.00; Rh -7.40 -4.20 -2.06; Rh 4.51 -4.22 -6.27; Si -1.14 -0.25 8.73; Al -5.92 2.09 -6.22; O 0.07 3.90 7.94; Al -5.92 -2.11 -6.23; Al 6.00 -2.13 -6.20; Al 6.00 2.10 -6.23; O 2.67 3.40 7.80; Al -2.93 -0.01 -8.45; Si 4.13 3.60 7.13; O -4.76 -1.26 7.59; Si -7.17 -2.77 4.90; O 5.12 -0.87 7.62; O -6.44 -4.09 5.51; O 6.99 -2.05 6.14; Rh 4.51 1.91 -8.18; Si 6.56 -0.70 6.89; Al 0.12 -4.27 -8.57; O -0.84 1.15 9.47; Rh -4.56 1.92 -8.21; Rh -4.50 -2.14 -8.21; Si 4.04 -0.37 8.71; Rh 4.57 -2.18 -8.20; Rh -7.37 -0.02 -6.21; Si -5.99 3.42 6.75; Si 1.46 3.76 8.78; Al 3.39 -0.13 -9.20; O 0.11 -0.92 -9.83; Al -3.00 -4.16 -8.50; O -1.26 -1.44 9.79; Al 3.06 -4.19 -8.54; O -4.96 4.14 7.79; Si -3.61 3.85 8.64; Al 6.05 -0.02 -8.28; O -3.09 -3.18 9.25; O 1.32 2.57 9.86; O 1.76 -3.29 9.57; Si -5.78 -0.62 8.67; O -2.70 -0.32 -10.16; O 3.76 -1.60 9.71; O 5.18 3.98 8.28; Rh -7.40 -4.24 -6.21; O 4.57 0.90 9.55; O -5.29 0.83 9.19; Si 0.26 1.59 10.58; O 2.30 0.24 -10.50; O 2.31 3.31 -9.98; Al -6.11 -0.10 -8.91; O -7.24 -0.38 8.03; O -2.59 3.39 -9.98; O -3.80 2.82 9.86; Si -2.16 -2.62 10.44; Al -5.87 -4.20 -8.37; O -0.20 -4.09 -10.27; O 1.01 0.25 11.06; Si 1.12 -0.67 -11.08; O 7.58 3.05 7.61; Rh -7.42 2.00 -8.18; O 4.61 -1.13 -10.19; Si 2.88 -2.65 10.56; Rh -7.48 -2.33 -8.18; Si -4.55 1.52 10.44; O -5.23 -0.95 -10.19; Al 6.13 4.05 -8.98; Si 6.67 3.65 8.79; O 4.57 4.11 -9.89; O -3.52 0.48 11.10; O -5.89 -1.58 9.97; Si -1.39 3.60 -11.05; O -1.24 -3.80 11.02; O -5.33 3.45 -9.89; Si -3.90 -0.79 -11.11; O -0.98 2.12 -11.57; O 1.63 -2.11 -11.61; O 7.06 -0.57 -9.77; Si 3.55 3.43 -11.02; Si 5.58 1.52 10.65; O -3.05 -2.03 11.64; O 6.59 2.56 9.98; O 7.26 -3.40 9.38; O 3.84 -3.81 11.14; O 4.17 2.06 -11.60; Si 6.01 -1.00 -10.99; O 7.02 3.08 -10.22; Si -6.80 -2.74 10.60; O -5.59 1.98 11.59; O 6.48 0.36 11.31; Si -6.46 3.16 -11.02; O -5.89 -3.85 11.32; O 6.49 -2.36 -11.70"}, "run_times": ["relaxations with the learned potential PET-MAD, which propose the guest's sites, 3 runs (128 to 224 atoms): 47 to 1,000 s each on 16 vCPUs (AMD EPYC, Intel Xeon).", "r²SCAN relaxation, 2 runs (128 atoms): 124 to 439 s each on 8 vCPUs (AMD EPYC, Intel Xeon).", "r²SCAN single point, with a search for lower electronic states, in the DFT code, 4 runs (128 to 224 atoms): 39 to 127 s each on one H200.", "r²SCAN single point, with a search for lower electronic states, in the DFT code (128 atoms): 328 s on 16 vCPUs (AMD EPYC).", "PBEsol stresses of the perfect crystal, for its lattice, in the DFT code (2 atoms): 10 s on 16 vCPUs (AMD EPYC).", "PBEsol single point, with a search for lower electronic states, in the DFT code (128 atoms): 107 s on 16 vCPUs (Intel Xeon).", "PBEsol single point, with a search for lower electronic states, in the DFT code, 3 runs (128 to 224 atoms): 21 to 78 s each on one H200.", "RPBE stresses of the perfect crystal, for its lattice, in the DFT code (2 atoms): 8 s on 16 vCPUs (AMD EPYC).", "RPBE single point, with a search for lower electronic states, in the DFT code (128 atoms): 230 s on 16 vCPUs (Intel Xeon).", "RPBE single point, with a search for lower electronic states, in the DFT code, 3 runs (128 to 224 atoms): 27 to 73 s each on one H200.", "r²SCAN relaxation, 2 runs (224 atoms): 18 to 46 s each on one H200.", "r²SCAN relaxation, 10 runs (224 atoms): 235 to 998 s each on 16 vCPUs (AMD EPYC, AMD EPYC 9755, Intel Xeon).", "r²SCAN relaxation, 8 runs (224 atoms): 14 to 81 s each on one H100.", "r²SCAN single point, with a search for lower electronic states, in the DFT code, 11 runs (224 atoms): 61 to 172 s each on one H100.", "PBEsol single point, with a search for lower electronic states, in the DFT code, 3 runs (224 atoms): 32 to 93 s each on one H100.", "RPBE single point, with a search for lower electronic states, in the DFT code, 3 runs (224 atoms): 31 to 106 s each on one H100.", "r²SCAN relaxation, in which at least one calculation stopped for want of memory, 4 runs: 519 to 958 s each on 16 vCPUs (AMD EPYC, Intel Xeon, Intel Xeon 6975P-C, Intel Xeon Platinum 8488C)."]}